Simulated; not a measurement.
{"formula": "La3TiSb5", "space_group": "P6_3/mcm", "property": "Bader charges", "method": {"name": "r²SCAN+rVV10, with Bader's analysis of the density", "program": "our DFT code", "known_error": "In our tests on over 100 crystals, our DFT code's and VASP's mean charges of an element differed by 0.01 e in the median, and by about 0.3 e at most, in perchlorates, where our DFT code's match a calculation with all the electrons."}, "notes": ["Sites are numbered by element in the order of the structure's list, and are given only where an element's atoms differ by 0.05 e or more.", "A Bader charge is not an oxidation state: in a salt it's usually smaller, and in an alloy it also counts how the atoms share the space.", "Our own script averages the atoms' charges, and gives any maximum of the density on a bond between two like atoms of a non-metal or metalloid to those atoms.", "Electrons between the atoms, as in an electride, count as an atom's unless the density has a maximum there.", "The values leave out spin–orbit coupling."], "structure": {"cell": {"a": 9.566, "c": 6.278}, "sites": [["La", "6g", 0.3819, 0, 0.25], ["Ti", "2b", 0, 0, 0], ["Sb", "4d", "1/3", "2/3", 0], ["Sb", "6g", 0.7518, 0, 0.25]], "relaxed_in": "r²SCAN+rVV10", "starting_structure": "a calculated one from the Materials Project"}, "values": {"mean_charges_e": {"La": 1.48, "Ti": 1.26, "Sb": -1.14}, "charges_of_unlike_sites_e": {"Sb1": -0.99, "Sb2": -1.24}, "mean_basin_volumes_Å3": {"La": 22.8, "Ti": 12.1, "Sb": 33.6}}, "ground_state": {"method": "r²SCAN+rVV10", "program": "our DFT code", "energy_above_hull_meV_per_atom": 0, "magnetic_order": "none"}, "run_times": {"this_property": ["Our DFT code, r²SCAN+rVV10 single point with Bader charges (18 atoms, 216 k-points): 21 s on 16 vCPUs (AMD EPYC)."]}}